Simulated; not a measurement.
{"formula": "RbKAu2S2", "space_group": "Amm2", "property": "refractive index and optical absorption", "method": {"name": "r²SCAN+rVV10 by independent particles, moved to HSE06's gap, without excitons, local fields, phonons or spin–orbit coupling", "program": "dft", "known_error": "In our tests on 54 crystals with direct gaps over 1.2 eV, it missed the refractive index measured below the gap by 3% on average, while Abbe numbers were about a quarter too high, and absorption near the edge was often only half the measured."}, "notes": ["If p, d or f levels of Au form a band edge, spin–orbit coupling mixes them, which can brighten a weak or forbidden transition, though not one that parity forbids, and can shrink the spread between polarisations.", "The onsets share the error of HSE06's gap. In our tests on 150 semiconductors to which it gave 1 to 4 eV, HSE06 missed the measured gap by 0.3 eV on average, and was up to about 1 eV too narrow in ionic ones.", "Coordinates of k are in the reciprocal axes of the conventional cell.", "The remaining notes are on the crystal's structure and ground state.", "The gap in r²SCAN+rVV10 is typically 20 to 30% too narrow, by our tests.", "With spin–orbit coupling a gap in r²SCAN+rVV10 is usually too narrow, so it needn't be nearer the real one than the gap without."], "caution": "Some of these results are doubtful; see the notes after them.", "values": {"refractive_index_at_long_wavelengths": 2.18, "electronic_permittivity": 4.76, "refractive_index_at_589_nm": 2.29, "refractive_index_at_589_nm_by_polarisation": {"along a": 2.49, "along b": 2.03, "along c": 2.33}, "birefringence_at_long_wavelengths": 0.388, "birefringence_at_589_nm": 0.461, "abbe_number": 14, "onset_of_direct_absorption_at_1_per_μm_eV": 3.45, "onset_above_band_gap_eV": 0.54, "onset_of_direct_absorption_at_10_per_μm_eV": 3.74, "direct_absorption_at_589_nm_per_μm": 0, "efficiency_of_an_ideal_solar_cell_0.5_μm_thick_by_direct_absorption_percent": 1.8}, "structure": {"cell": {"a": 6.463, "b": 6.405, "c": 8.008}, "sites": [["Rb", "2a", 0, 0, 0], ["K", "2b", 0.5, 0, 0.254], ["Au", "4c", 0.2506, 0, 0.6217], ["S", "2a", 0, 0, 0.4142], ["S", "2b", 0.5, 0, 0.83]], "relaxed_in": "r²SCAN+rVV10", "starting_structure": "a calculated one from the Open Quantum Materials Database"}, "ground_state": {"method": "r²SCAN+rVV10", "program": "dft", "energy_above_hull_meV_per_atom": 4, "magnetic_order": "none"}, "notes_on_the_results": {"notes": ["Every transition is moved up by 0.63 eV, which makes the least direct gap 3.18 eV, as in HSE06. The band gap in HSE06 is 2.91 eV, and without phonons nothing is absorbed between the two.", "The transition across r²SCAN+rVV10's least direct gap, at a point near k = (0, 0, 0.11), is weak: its Kane energy 2|p|²/m is 0.40 eV, as a mean over polarisations (0.00 along a, 1.2 along b and 0.00 along c). The first transition at that point whose mean Kane energy is 1 eV or more lies 0.52 eV higher.", "Some polarisation reaches 1 per μm at 3.19 eV, and at 3.58 eV all of them do, a spread of 0.39 eV. By axis, it is first reached at 3.58 eV along a, 3.19 eV along b and 3.41 eV along c. In between, the strongest absorption falls back to 1.4 per μm, at 3.44 eV.", "Up to 10 eV, the mean ε₂, smoothed by 0.1 eV, has peaks of 7.8 at 5.4 eV and 6.2 at 6.6 eV.", "Sunlight (AM1.5G) offers 2.4 mA/cm² above the band gap of 2.91 eV, of which a film 500 nm thick on a mirror, with no reflection at its front, absorbs 0.8 by direct transitions. With only the radiative loss of a perfect absorber with that gap, a film's efficiency would be 1.8%.", "Spin–orbit coupling, which is left out, narrows the least direct gap by 0.15 eV, and may move the onsets by as much."]}, "run_times": {"this_property": ["HSE06 single point with band energies (6 atoms, 64 k-points, bands at 3 k-points): 14 s on 16 vCPUs (Intel Xeon).", "r²SCAN+rVV10 single point with independent-particle optics (6 atoms, 108 k-points, 65 bands, k·p interpolation between the k-points): 57 s on 4 vCPUs (Intel Xeon).", "r²SCAN+rVV10 single point with independent-particle optics (6 atoms, 108 k-points, 1 k-point for the optics, 14 empty bands): 28 s on 4 vCPUs (Intel Xeon).", "Together these used 9.4 vCPU-minutes."]}}